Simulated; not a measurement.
{"formula": "HgGa4Sb4Se", "space_group": "R3m", "property": "relaxed structure and formation energy", "method": {"name": "r²SCAN+rVV10", "program": "dft", "known_error": "On compounds with a large volume per atom in our tests, it missed measured formation enthalpies by 0.06 eV per atom and volumes by 1.7% on average. Its competing phases and elements may have used any of our builds. Put on one zero, their energies agreed within 0.13 meV per atom in nine of ten, but about one magnetic run in fifty ended in another state."}, "notes": ["A learned potential took the relaxation's first steps, and DFT finished it. No distortion of lower symmetry was looked for, except any that an order of spins or orbitals brings, so the crystal may be unstable against one.", "The hull is built from a list of measured and predicted phases of these elements, in the same method. Most of those were relaxed by a learned potential and then loosely by DFT, which in a few left the potential's cell as it was.", "A label such as Ga1 counts that element's sites, in the structure's order.", "Our list of phases has no other structure of this formula, so none was compared.", "With spin–orbit coupling a gap in r²SCAN+rVV10 is usually too narrow, so it needn't be nearer the real one than the gap without."], "caution": "Some of these results are doubtful; see the notes after them.", "structure": {"cell": {"a": 4.317, "c": 52.999}, "sites": [["Hg", "3a", 0, 0, 0], ["Ga", "3a", 0, 0, 0.1992], ["Ga", "3a", 0, 0, 0.4], ["Ga", "3a", 0, 0, 0.5991], ["Ga", "3a", 0, 0, 0.7994], ["Sb", "3a", 0, 0, 0.1494], ["Sb", "3a", 0, 0, 0.5492], ["Sb", "3a", 0, 0, 0.7495], ["Sb", "3a", 0, 0, 0.9487], ["Se", "3a", 0, 0, 0.3544]], "relaxed_in": "r²SCAN+rVV10", "before_relaxation": {"source": "a calculated one, made by putting other elements into a structure from the Materials Project or the Crystallography Open Database and relaxing it with the learned potential PET-OMat", "space_group": "R3m", "cell": {"a": 4.399, "c": 54.021}, "sites": [["Hg", "3a", 0, 0, 0], ["Ga", "3a", 0, 0, 0.1991], ["Ga", "3a", 0, 0, 0.3997], ["Ga", "3a", 0, 0, 0.599], ["Ga", "3a", 0, 0, 0.7993], ["Sb", "3a", 0, 0, 0.1492], ["Sb", "3a", 0, 0, 0.549], ["Sb", "3a", 0, 0, 0.7494], ["Sb", "3a", 0, 0, 0.9487], ["Se", "3a", 0, 0, 0.3542]]}}, "values": {"formation_energy_eV_per_atom": -0.232, "energy_above_hull_meV_per_atom": 27, "cohesive_energy_eV_per_atom": 2.91, "band_gap_eV": 0.21, "gap_is_direct": true, "least_direct_gap_eV": 0.21, "density_g_per_cm3": 6.09, "volume_Å3_per_atom": 28.52, "magnetic_order": "none", "formation_energy_with_spin_orbit_eV_per_atom": -0.234, "band_gap_with_spin_orbit_eV": 0.0, "states_at_fermi_level_with_spin_orbit_per_eV_per_atom": 0.001, "dimensions_of_bonding": 3, "is_polar": true, "nearest_neighbours_Å": {"Ga–Se": 2.42, "Ga–Sb": 2.64, "Hg–Sb": 2.72}, "neighbours": {"Hg": "1 Sb at 2.72 Å and 3 Se at 2.73 Å [HgSbSe₃ tetrahedron, angles 104 to 114°]", "Ga1, Ga3 and Ga4": "4 Sb at 2.64 to 2.65 Å [tetrahedron]", "Ga2": "1 Se at 2.42 Å and 3 Sb at 2.64 Å [GaSeSb₃ tetrahedron]", "Sb1, Sb2 and Sb3": "4 Ga at 2.64 to 2.65 Å [tetrahedron]", "Sb4": "3 Ga at 2.64 Å and 1 Hg at 2.72 Å", "Se": "1 Ga at 2.42 Å and 3 Hg at 2.73 Å [SeGaHg₃ tetrahedron, angles 104 to 114°]"}, "lowest_mixture_of_other_formulas": [{"formula": "GaSb", "space_group": "F-43m", "share_of_atoms": 0.6, "formation_energy_eV_per_atom": -0.206, "structure_is_from": "the Materials Project"}, {"formula": "GaSe", "space_group": "R3m", "share_of_atoms": 0.2, "formation_energy_eV_per_atom": -0.676, "structure_is_from": "the Materials Project"}, {"formula": "Hg", "share_of_atoms": 0.1}, {"formula": "Sb", "share_of_atoms": 0.1}], "energy_above_that_mixture_meV_per_atom": 27}, "notes_on_the_results": {"notes": ["The values with spin–orbit coupling rest on a further run, with no atom moved. All the others leave it out. The states at the Fermi level that it has with the coupling are averaged over about 0.1 eV, and the mesh of k-points doesn't resolve so few.", "With a gap as narrow as this crystal's, r²SCAN+rVV10 can put the wrong valley lowest, as it does in Ge.", "Through its 3 Se, Hg shares corners with 6 Hg (Hg–Se–Hg 104°). That count leaves out Ga and Sb.", "The formation energy is relative to solid Hg, α-Ga, rhombohedral Sb and trigonal Se.", "No moments survive from a start with parallel spins.", "The band gap is direct, at Γ.", "With spin–orbit coupling any gap is at most 0.04 eV.", "In r²SCAN+rVV10, a gap as narrow as this crystal's is often half the real one, or less."]}, "run_times": {"relaxation_and_ground_state": ["r²SCAN+rVV10 single point, 6 runs (10 atoms): from 8 s (49 k-points, light settings) to 19 s (200 k-points) on 4 vCPUs (AMD EPYC), summing to 77 s.", "r²SCAN+rVV10 relaxation (10 atoms, 100 k-points, 5 steps): 12 s on 16 vCPUs (AMD EPYC).", "r²SCAN+rVV10 single point with band energies (10 atoms, 100 k-points, bands at 55 k-points): 8 s on 16 vCPUs (AMD EPYC).", "r²SCAN+rVV10 single point with band energies, 2 runs (10 atoms, 100 k-points): 12 s (bands at 3 k-points) and 17 s (bands at 20 k-points) on 4 vCPUs (AMD EPYC).", "r²SCAN+rVV10+SOC single point with band energies (10 atoms, 49 k-points, bands at 9 k-points): 12 s on 16 vCPUs (AMD EPYC).", "r²SCAN+rVV10+SOC single point with density of states (10 atoms, 100 k-points, 800-point k-mesh for the density of states): 2.7 min on 16 vCPUs (AMD EPYC).", "Together these used 58 vCPU-minutes."]}}